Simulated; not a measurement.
{"formula": "TlPO4", "space_group": "Cmcm", "property": "Seebeck coefficient against doping and temperature", "of": {"carriers": "holes"}, "method": {"name": "Boltzmann equation at a constant relaxation time, on HSE06's bands with spin–orbit coupling", "program": "The DFT code and BoltzTraP2 26.3.1", "known_error": "In our only tests with gaps over 1 eV in r²SCAN, on three oxides and TiCoSb, whose gaps reach 2.2 eV, it fell short of all 14 measured coefficients, typically by a third. Our tests had bands that were fitted to HSE06's levels at fewer k-points."}, "notes": ["Each mass is that of one parabolic band with as many holes and the same conductivity or Seebeck coefficient.", "The values without an axis are for grains of all orientations side by side.", "While one sign of carrier conducts, the coefficient depends on how the relaxation time changes with energy, and not on its length. The second set of values has scattering in proportion to the density of states, which in doped crystals missed measurements by more, nearly always falling short, and sometimes had the wrong sign.", "Doping only moves the Fermi level in the static crystal's bands, which is crude at 10²¹ per cm³. Phonon drag and polarons are left out, and whether the crystal can be so doped or so heated isn't calculated.", "The remaining notes are on the crystal's structure and ground state.", "The gap in r²SCAN is typically 20 to 30% too narrow, by our tests."], "caution": "Some of these results are doubtful; see the notes after them.", "structure": {"cell": {"a": 5.441, "b": 8.097, "c": 7.151}, "sites": [["Tl", "4a", 0, 0, 0], ["P", "4c", 0, 0.3546, 0.25], ["O", "8f", 0, 0.2577, 0.0673], ["O", "8g", 0.2335, 0.467, 0.25]], "relaxed_in": "r²SCAN", "starting_structure": "a measured one from the Crystallography Open Database"}, "values": {"net_doping_per_cm3": [1e+18, 1e+19, 1e+20, 1e+21], "seebeck_coefficient_microvolt_per_K": {"300 K": [620, 423, 236, 89], "600 K": [724, 526, 330, 151], "900 K": [774, 576, 379, 188]}, "seebeck_coefficient_with_scattering_by_density_of_states_microvolt_per_K": {"300 K": [538, 342, 167, 47], "600 K": [653, 455, 262, 101], "900 K": [712, 514, 318, 137]}, "seebeck_coefficient_by_axis_microvolt_per_K": {"a": {"300 K": [627, 429, 236, 85], "600 K": [722, 523, 327, 150], "900 K": [780, 582, 385, 199]}, "b": {"300 K": [620, 424, 239, 94], "600 K": [729, 531, 335, 155], "900 K": [777, 578, 381, 189]}, "c": {"300 K": [617, 420, 232, 87], "600 K": [720, 522, 326, 148], "900 K": [768, 570, 373, 182]}}, "conductivity_over_relaxation_time_1e18_per_ohm_m_s": {"300 K": [0.017, 0.17, 1.7, 16], "600 K": [0.016, 0.16, 1.6, 15], "900 K": [0.014, 0.14, 1.4, 13]}, "conductivity_over_relaxation_time_by_axis_1e18_per_ohm_m_s": {"a": {"300 K": [0.012, 0.12, 1.2, 11], "600 K": [0.011, 0.11, 1.1, 9.8], "900 K": [0.0097, 0.097, 0.96, 9.1]}, "b": {"300 K": [0.019, 0.19, 1.8, 18], "600 K": [0.018, 0.18, 1.7, 17], "900 K": [0.016, 0.16, 1.6, 15]}, "c": {"300 K": [0.022, 0.22, 2.1, 19], "600 K": [0.019, 0.19, 1.9, 17], "900 K": [0.017, 0.17, 1.7, 15]}}, "fermi_level_below_the_valence_band_top_eV": {"300 K": [-0.11, -0.05, 0.01, 0.13], "600 K": [-0.29, -0.18, -0.05, 0.1], "900 K": [-0.5, -0.32, -0.14, 0.06]}, "conductivity_mass_in_electron_masses": {"300 K": [1.6, 1.6, 1.7, 1.8], "600 K": [1.8, 1.8, 1.8, 1.9], "900 K": [2.0, 2.0, 2.0, 2.1]}, "seebeck_mass_in_electron_masses": {"300 K": [2.7, 2.7, 2.8, 3.2], "600 K": [3.0, 3.0, 3.0, 3.1], "900 K": [2.9, 2.9, 2.9, 2.9]}, "highest_power_factor_over_relaxation_time_1e10_W_per_m_K2_s": {"300 K": 13, "600 K": 34, "900 K": 47}, "doping_at_that_power_factor_per_cm3": {"300 K": 5e+20, "600 K": 1e+21, "900 K": 1e+21}, "seebeck_coefficient_at_that_power_factor_microvolt_per_K": {"300 K": 120, "600 K": 151, "900 K": 188}, "gap_of_these_bands_eV": 2.54}, "ground_state": {"method": "r²SCAN", "program": "dft", "energy_above_hull_meV_per_atom": 0, "magnetic_order": "none"}, "notes_on_the_results": {"notes": ["HSE06's levels were calculated at every k-point. A rough fit to them, from r²SCAN's bands, served only to choose the first of those k-points.", "The bands have a gap of 2.54 eV, against a gap of 1.45 eV in r²SCAN with spin–orbit coupling.", "Within 0.3 eV of their top, the valence bands have maxima at the zone-boundary point k = (0, 1, 0) (one valley) and at the zone-boundary point k = (0, 1, 0) (one valley, 0.02 eV lower). Here k is in the reciprocal axes of the conventional cell. Valleys with a barrier of under 15 meV between them count as one. Where two bands cross, the interpolation can make the crossing look like a valley.", "The sums count the calculated bands' states within 1.2 eV of the band edges, with BoltzTraP2's limit on the Fermi function's argument (fd._FD_XMAX) set to 60. For the second set, our script finds the mean squared velocity at each energy in bins of 0.005 meV, on up to eight randomly shifted k-meshes.", "BoltzTraP2 interpolated the bands from 196 k-points that symmetry leaves distinct, and misses further points near the edges by about 1 meV. As a check, the sums were repeated with those further points in the interpolation, with other random shifts. That changes the given tables of Seebeck coefficients and conductivities by 1% or less, with a coefficient's size taken as at least 86 μV/K and at most 500.", "The highest power factor is sought among the dopings of 10¹⁷ to 10²¹ per cm³ that give the coefficient the carriers' own sign, and leave the Fermi level within 0.5 eV of the gap. At 600 and 900 K it is still rising at one of those limits."]}, "run_times": {"this_property": ["r²SCAN+SOC single point with band energies, 6 runs (12 atoms, 60 k-points): from 7 s (bands at 10 k-points) to 19 s (bands at 121 k-points) on 16 vCPUs (AMD EPYC), summing to 64 s.", "Gaussian-process model of a hybrid's correction to the bands, 4 runs: 1 to 2 s each on 4 vCPUs (Intel Xeon), summing to 6 s.", "HSE06+SOC single point with band energies, 3 runs (12 atoms, 24 k-points, light settings): from 37 s (bands at 20 k-points) to 72 s (bands at 28 k-points) on 16 vCPUs (AMD EPYC), summing to 2.7 min.", "HSE06+SOC single point with band energies, 2 runs (12 atoms, 24 k-points, light settings): 1.8 min (bands at 4 k-points) and 23 min (bands at 236 k-points) on 16 vCPUs (Intel Xeon).", "BoltzTraP2, band interpolation and Boltzmann transport, 2 runs (12 atoms, 7 bands): 15 s (196 irreducible k-points) and 17 s (236 irreducible k-points) on 4 vCPUs (Intel Xeon).", "BoltzTraP2, band interpolation and search for valleys (12 atoms, 7 bands, 196 irreducible k-points): 3 s on 4 vCPUs (Intel Xeon).", "Together these used 7.6 vCPU-hours."]}}